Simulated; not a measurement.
{"film": "amorphous InGaZnO₄ of low density (5.53 g/cm³)", "defect": "one H in an oxygen vacancy", "method": "Plane-wave PAW DFT in VASP 6.6.1, with the potentials In_d, Ga_d_GW, Zn, O and H, at 450 eV, in a periodic amorphous cell of about 72 metal atoms, made self-consistent at the one k-point (¼, ¼, ¼). Each run begins with a rough one in PBEsol, which in a charged cell gives a BRMIX warning, as it starts from neutral atoms. Every run is a single point at a structure that r²SCAN relaxed in our DFT code, in a cell that a learned potential had quenched. A defect's structure is a minimum from a search about one site. It needn't be the lowest there, nor its charge the stable one. The cell has one defect for about 100 O, and a uniform background cancels any charge. Its O are matched to the perfect film's by the least movement, which also names any vacant site, and a distance from the defect is from the nearest of that site and its H. r²SCAN and LAK are meta-GGAs, and HSE06 is a screened hybrid. A shift is a core electron's binding energy, as XPS sees it, less its element's mean in the perfect cell. An initial-state shift has no hole, and is that of the depth of r²SCAN's 1s level, for the metals too. A shift with the hole comes from the cost in total energy of taking an electron from one atom's O 1s, In 3d, Ga 2p or Zn 2p shell and out of the cell, while the valence electrons relax, without spin, and the atoms and the other core electrons are held. That cost less the 1s level's depth is set against its mean over eight O, or two atoms of that metal, drawn at random from the perfect cell, and the difference is added to the initial-state shift. A defect's cell is aligned with the perfect one on the levels of the half of the atoms that lie furthest from the defect. The atoms described are any hydroxyl's O, the nearest metal to any H on metal and, where electrons are trapped, the nearby metal or pair of metals whose spheres gain most s electrons in r²SCAN. Beside an H, those must also match the metals that hold the electrons in our DFT code. If that leaves no O or no metal, the most changed one is added, which is that within 4 Å whose 1s level the defect moves most, up or down. In, Ga and Zn count as bonded to O within 2.65, 2.35 and 2.5 Å, and to H within 2.45, 2.2 and 2.25, and H to O within 1.3.", "film's_making": "The film is modelled by 8 cubic, periodic and stoichiometric cells of 168 atoms, with no surface and no hydrogen of their own. A learned potential cooled each from a melt, at 10 K/ps from 1,900 to 700 K, in a swollen box that it then released, which left it less dense, with wider voids. r²SCAN relaxed the cells to zero pressure, though a cube keeps a shear stress of about 1 GPa, and aged them: it put a vacancy (neutral, and +2) or a proton at each O, or a hydride beside each metal atom, relaxed, undid that and relaxed again, and kept any form that was over 0.04 eV lower with no O–O or metal–metal bond. A wider search can still find lower ones. A sputtered or ALD film isn't made so, and its structure may differ.", "known_errors": "An initial-state shift can have the wrong sign beside a defect: in our first 450 or so defects, r²SCAN's hole added 0.4 to 1.0 eV at a hydroxyl, and took 0.3 to 1.0 eV from a metal with trapped electrons, 0.2 ± 0.1 from a hydride's metal and 0.1 ± 0.2 from an O beside a vacancy. Beside a charged defect that was alone, with no free carriers, the shifts would be roughly 0.2 eV higher for each positive charge and lower for each negative one, which can be 100% of them, and that isn't added. The few drawn atoms leave the zero of the shifts with a hole unsure by about 0.04 eV, or 8% of a shift of 0.5 eV. In five defects' cells, a cutoff of 600 eV or four k-points moved r²SCAN's shifts by at most 0.01 eV, or 2% of their mean size. Between gases, such shifts were within about 5% of those of PySCF with all electrons, though each metal had only two or three gases. No larger cell was tried, and no second code has repeated a film.", "lab_check": "Against hydroxyls' measured O 1s shifts in eight crystalline hydroxides and oxyhydroxides, r²SCAN's were 14% (0.16 eV) off on average, mostly too small, which passes our bar of 25%. LAK's and HSE06's were 12% off. In amorphous InGaZnO₄, ZnGa₂O₄ and ZnAl₂O₄, seven separations of O 1s from a metal's line, less the same in that metal's own oxide, were 92% (0.23 eV) off in r²SCAN, which misses that bar, though the sources themselves scatter by 0.1 to 0.3 eV. The shifts of metal–metal bonds in GaSe and InSe had the right sign and were 33% too small, but are too few for a test. No shift at a vacancy or a hydride was checked.", "series": "XPS shifts: single H atoms in oxygen vacancies in amorphous InGaZnO₄ of low density (5.53 g/cm³)", "cell": {"name": "cell 3, site 116", "atoms_with_no_defect": "In24 Ga24 Zn24 O96", "side_Å": 13.13, "film's_density_g/cm³": 5.53}, "charge": "+1", "hydrogen_is": "H on metal", "metals_about_the_vacant_site_in_the_perfect_film": "GaZn2", "atoms_within_4_Å_of_the_defect_or_described_below,_by_their_numbers_in_this_cell,_xyz_in_Å": "the vacant site: -0.56 -0.37 -0.46; H 167: 0.00 0.00 0.00; Ga 45: -0.15 0.04 1.63; Zn 60: 1.03 0.88 -1.12; Zn 54: 0.11 -2.57 -1.38; O 104: 1.53 -1.23 -1.52; O 158: -1.92 0.51 1.84; O 134: 0.40 2.62 -0.62; O 163: 0.07 -1.63 2.30; O 80: 1.20 0.97 2.43; O 100: -0.91 -3.53 -0.16; O 119: 2.96 -0.84 1.17; Zn 53: -1.12 -2.92 1.59; O 161: 2.99 1.57 -0.32; Ga 35: 2.82 1.13 1.53; Ga 47: 3.04 -1.65 -0.47; O 78: 1.34 1.14 -3.05; O 114: -0.80 -2.65 -3.29; O 136: -3.13 -2.52 1.61; In 9: 1.81 -0.81 -3.65", "about_this_form": ["The film doesn't go back once this defect is undone, so its changes include a lasting rearrangement."], "atoms": [{"line": "O 1s of atom 104", "is": "the most changed O within 4 Å", "neighbours_(and_how_many_O_each_metal_has)": "Ga at 1.89 Å (4 O), Zn at 1.95 Å (4 O), In at 2.18 Å (5 O), Zn at 2.21 Å (4 O)", "from_the_defect_Å": 2.48, "in_the_perfect_film": "Ga at 1.82 Å (4 O), Zn at 1.99 Å (4 O), In at 2.09 Å (5 O)", "moved_from_there_Å": 0.3, "initial-state_shift_in_r²SCAN_eV": 0.76, "of_which_the_change_from_the_perfect_film_eV": 0.88, "shift_with_the_hole_eV": {"r²SCAN": 0.65, "LAK": 0.64, "HSE06": 0.67}}, {"line": "Ga 2p of atom 45", "is": "the nearest metal to an H on metal", "neighbours": "O at 1.82, 1.83 and 1.85 Å; H at 1.63 Å; nearest metal Zn at 3.10 Å", "from_the_defect_Å": 1.63, "in_the_perfect_film": "O at 1.83, 1.83, 1.85 and 1.85 Å; nearest metal Zn at 3.03 Å", "moved_from_there_Å": 0.35, "initial-state_shift_in_r²SCAN_eV": -0.21, "of_which_the_change_from_the_perfect_film_eV": 0.47, "shift_with_the_hole_eV": {"r²SCAN": -0.35, "LAK": -0.39, "HSE06": -0.35}}], "other_atoms_within_4_Å": {"columns": "the atom (and its neighbours), its distance from the defect in Å, its initial-state shift in r²SCAN, and the change in that from the perfect film, in eV", "rows": ["Zn 60 (4 O and 1 H, was 3 O) 1.76 0.35 0.28", "Zn 54 (4 O) 2.48 0.20 0.58", "O 158 (InGaZn) 2.71 -0.11 0.15", "O 134 (InGaZn) 2.72 -0.58 -0.11", "O 163 (GaZn2) 2.83 -0.45 0.15", "O 80 (Ga2Zn) 2.88 -0.37 -0.11", "O 100 (GaZn2) 3.19 -0.26 0.20", "O 119 (Ga3) 3.29 -0.18 -0.03", "Zn 53 (4 O) 3.32 -0.36 0.04", "O 161 (InGa2Zn, was InGa2) 3.40 0.65 0.54", "Ga 35 (5 O) 3.40 -0.14 0.09", "Ga 47 (4 O) 3.49 0.20 0.26", "O 78 (InZn3) 3.52 0.20 0.08", "O 114 (GaZn3) 3.64 0.48 -0.01", "O 136 (InZn3) 3.94 -0.03 -0.03", "In 9 (5 O) 4.00 0.25 0.35"]}, "initial-state_shifts_in_r²SCAN_of_the_cell's_95_O": {"mean_change_from_the_perfect_film_of_the_11_within_4_Å_eV": 0.16, "greatest_eV": {"here": 0.76, "at_the_same_sites_in_the_perfect_film": 0.8}, "number_over_+0.8_eV": {"here": 0, "at_the_same_sites_in_the_perfect_film": 1}}, "rough_addition_to_the_shifts_beside_the_defect_if_it_were_alone,_with_no_background_or_free_carriers,_as_a_point_charge_in_the_film's_calculated_static_permittivity_eV": 0.23, "mean_seconds_for_one_hole_on_16_vCPUs,_with_the_last_two_starting_from_r²SCAN's_orbitals": {"the start in PBEsol": 286, "r²SCAN": 499, "LAK": 537, "HSE06": 3308}, "run_times": ["r²SCAN ground state, with core levels and field gradients, in VASP, 2 runs (168 atoms): 435 to 896 s each on 16 vCPUs (AMD EPYC, Intel Xeon).", "single points with a core hole in r²SCAN, then LAK, then HSE06, in VASP, 2 runs (168 atoms): 4,615 to 4,648 s each on 16 vCPUs (AMD EPYC).", "LAK ground state, with core levels and field gradients, in VASP (168 atoms): 804 s on 16 vCPUs (AMD EPYC).", "HSE06 ground state, with core levels and field gradients, in VASP (168 atoms): 1,986 s on 16 vCPUs (Intel Xeon)."]}